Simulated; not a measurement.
{"formula": "AgRu(PO4)2", "space_group": "C2/m", "property": "quasiparticle band gap", "method": {"name": "G₀W₀ from HSE06, without phonons or spin–orbit coupling", "program": "VASP 6.6.1", "known_error": "We have no test on such magnets, and in our tests on 15 magnetic insulators of 3d metals, G₀W₀ from HSE06 was within 0.45 eV of the measured gap, mostly an optical one, in five of divalent manganese, and 0.8 to 1.8 eV too wide in the others, but in one more, which r²SCAN leaves nearly without a gap, it was 1.1 eV too narrow."}, "notes": ["VASP gives the quasiparticle levels, in the ground state's magnetic order, and our own scripts extrapolate them in k-points and basis and interpolate them between k-points.", "The remaining notes are on the crystal's structure and ground state.", "Without a U, r²SCAN can turn an insulating oxide or halide with moments into a metal.", "r²SCAN can give a metal moments that are too large, or that the real one lacks, and can choose the wrong order."], "caution": "The crystal's structure or ground state is in some doubt; see the notes after the results.", "structure": {"cell": {"a": 8.027, "b": 5.21, "c": 7.206, "beta": 93.24}, "sites": [["Ag", "2a", 0, 0, 0], ["Ru", "2c", 0, 0, 0.5], ["P", "4i", 0.3445, 0, 0.2825], ["O", "4i", 0.2331, 0, 0.4507], ["O", "4i", 0.2575, 0, 0.0941], ["O", "8j", 0.0403, 0.2583, 0.6966]], "relaxed_in": "r²SCAN", "starting_structure": "a calculated one, made by putting other elements into a structure from the Materials Project or the Crystallography Open Database and relaxing it with the learned potential PET-OMat"}, "values": {"band_gap_eV": null, "numerical_error_eV": 0.3}, "ground_state": {"method": "r²SCAN", "program": "our DFT code", "energy_above_hull_meV_per_atom": 11, "band_gap_eV": 0.0, "magnetic_order": "antiferromagnetic"}, "notes_on_the_results": {"notes": ["The gap is roughly 0.6 eV, but its numerical error is too large for it to be given as a value.", "By their charge within the atoms' spheres, the states at the top are 61% Ru d and 24% O p, and those at the bottom 58% Ag d and 24% O p. In these runs HSE06's own gap is 0.35 eV. The electrons' permittivity ε∞, in the RPA on HSE06's orbitals, is 5.5 on the finest mesh. The quasiparticles' weights Z are 0.66 at the top and 0.65 at the bottom.", "Convergence: meshes of 8 and 12 k-points, with the screening and the empty bands cut off at 100 eV, put the two edge states 0.44 eV apart. Extrapolating the mesh changes that by +0.07 eV, and extrapolating the basis by +0.09 eV. These steps are numerical, and only their sum is G₀W₀'s gap. The basis's effect was found by G₀W₀ from r²SCAN+U on a coarse mesh, in the chemical cell with parallel spins, with cutoffs of up to 370 eV, and carried to these states by a fit on their orbitals. The gap's numerical error is about ±0.30 eV, mostly from the k-mesh.", "The remaining notes are on the crystal's structure and ground state.", "The ground state leaves out spin–orbit coupling, which is strong on Ru, and can change or remove the moments, and with them the order and any gap."]}, "run_times": {"this_property": ["Our DFT code, r²SCAN single point with band energies (24 atoms, 360 k-points, bands at 5 k-points, spin-polarised): 47 s on 16 vCPUs (AMD EPYC).", "Our DFT code, HSE06 single point with band energies, 2 runs (24 atoms, 63 k-points, spin-polarised): 89 s (bands at 14 k-points) and 1.8 min (bands at 13 k-points) on 32 vCPUs (AMD EPYC).", "Our DFT code, PBEsol+U single point, 6 runs (24 atoms, 12 k-points, spin-polarised): 14 to 18 s each on 4 vCPUs (AMD EPYC), summing to 96 s.", "Our DFT code, PBEsol+U search for the lowest filling of the orbitals (24 atoms, 12 k-points, spin-polarised, light settings): 80 s on 4 vCPUs (AMD EPYC).", "Our DFT code, HSE06 single point with band energies (24 atoms, 63 k-points, bands at 13 k-points, spin-polarised): 12 min on 32 vCPUs (AMD EPYC)."]}}